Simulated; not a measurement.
{"formula": "Nd4Ni3O8", "space_group": "I4/mmm", "property": "altermagnetism and spin splitting", "method": {"name": "r²SCAN+U (U = 2.4 eV on Ni)", "program": "our DFT code", "known_error": "Its classing of a given order agreed with a second analysis for all 137 antiferromagnets in our tests, so it is as sure as the calculated order and structure."}, "notes": ["The class leaves out the moments of the 4f electrons that are held in the core, and so holds only while those have no order of their own.", "The remaining notes are on the crystal's structure and ground state.", "Nd is calculated as trivalent, with its 4f electrons held in the core, so their moment and levels are left out. Its PAW file is pslibrary's, regenerated with an added f projector that was set by agreement with VASP.", "In our tests on oxides, the gap in r²SCAN with a U missed measured ones by 0.5 eV on average, and was about as often too wide as too narrow.", "r²SCAN+U can choose the wrong magnetic order, or give one to a crystal that really has none."], "caution": "The crystal's structure or ground state is in some doubt; see the notes after the results.", "values": {"is_altermagnet_without_4f_moments": false, "largest_spin_moment_within_a_sphere_without_4f_moments_μB": 1.38}, "structure": {"cell": {"a": 3.981, "c": 25.025}, "sites": [["Nd", "4e", 0, 0, 0.2987], ["Nd", "4e", 0, 0, 0.4337], ["Ni", "2a", 0, 0, 0], ["Ni", "4e", 0, 0, 0.1192], ["O", "4c", 0, 0.5, 0], ["O", "4d", 0, 0.5, 0.25], ["O", "8g", 0, 0.5, 0.1255]], "relaxed_in": "r²SCAN+U (U = 2.4 eV on Ni)", "starting_structure": "a measured one from the Crystallography Open Database"}, "ground_state": {"method": "r²SCAN+U", "program": "our DFT code", "energy_above_hull_meV_per_atom": 134, "magnetic_order_without_4f_moments": "antiferromagnetic"}, "notes_on_the_results": {"notes": ["In the calculated order, spins are parallel out to 2.98 Å, and opposed in all of the Ni1–Ni1 pairs at 3.98 Å and in all of the Ni2–Ni2 pairs at 3.98 Å. An element's sites are numbered as they come in the structure. The real crystal's pattern can be another.", "It isn't an altermagnet, since a translation takes one spin's atoms to the other's, which makes the two spins' bands the same at every k-point. None of the orders that were searched is one.", "The remaining notes are on the crystal's structure and ground state.", "The lowest calculated mixture of competing phases rests on the fitted energy of Ni, with which that metal's compounds are usually off by 0.1 eV for each of its atoms, and seldom by over 0.3. Alloys and other metal-rich compounds of Ni are left out in r²SCAN+U, and one of them might lower the mixture."]}}